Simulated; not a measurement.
{"formula": "Nb2N", "space_group": "P-31m", "property": "optical response and colour of a metal", "method": {"name": "r²SCAN", "program": "dft", "known_error": "In our tests on 21 metals, its reflectance near 633 nm missed the measured one by 4 percentage points in the median, but by 19 to 28 in copper, TiN and AuAl₂, and in an earlier test by 38 in VN."}, "notes": ["The spectrum is that of independent particles, without local fields or spin–orbit coupling. The free electrons' damping isn't calculated, but taken as 0.1 eV. The transitions between bands are smeared by 0.1 eV, and their lifetimes, which would smooth peaks and dips, are left out.", "A reflectance is a flat surface's at normal incidence, and the colour is that of its mirror reflection in daylight. They and ε are means over polarisations. The film is free-standing and has that mean ε, and the sunlight is AM1.5G. The sphere is far smaller than the wavelength, and a value for a range is a mean over photon energy.", "The lowest plasmon is taken as the first energy at which ε₁ rises through zero with an ε₂ under 2, or under 5 if that zero is sharp. The strongest peak of energy loss can lie far higher. Over 8 eV ε₁ often grazes zero, so the plasmon can be many eV wide, and another zero could have counted. Its energy hasn't been tested against measurement."], "structure": {"cell": {"a": 5.303, "c": 4.977}, "sites": [["Nb", "6k", 0.3337, 0, 0.2482], ["N", "1a", 0, 0, 0], ["N", "2d", "1/3", "2/3", 0.5]], "relaxed_in": "r²SCAN", "starting_structure": "a calculated one from the Materials Project"}, "values": {"unscreened_plasma_energy_of_free_electrons_eV": 3.9, "least_unscreened_plasma_energy_over_polarisations_eV": 3.55, "polarisation_of_plasmon_and_onset": "along c", "lowest_plasmon_eV": 14.42, "interband_onset_eV": null, "reflectance_percent": {"450 nm": 53, "550 nm": 54, "633 nm": 56, "650 nm": 56}, "permittivity_at_633_nm": {"ε1": 4.7, "ε2": 26}, "interband_ε2": {"0.5 eV": 24, "0.75 eV": 21, "1 eV": 25, "1.25 eV": 35, "1.5 eV": 37, "2 eV": 26, "3 eV": 20, "5 eV": 9.2}, "colour_CIELAB": {"L*": 79, "a*": 1, "b*": 2, "C*": 2}, "sunlight_absorbed_by_an_opaque_piece_percent": 44, "daylight_through_a_10_nm_film_percent": 18, "width_of_hyperbolic_range_eV": 0.0, "absorption_of_a_small_sphere_in_water_um2_per_um3": {"400 to 700 nm": 11, "700 to 1350 nm": 3.5}, "mean_interband_ε2_from_800_to_2500_nm": 29}, "ground_state": {"method": "r²SCAN", "program": "dft", "energy_above_hull_meV_per_atom": 0, "magnetic_order": "none"}, "notes_on_the_results": {"notes": ["The free electrons' plasma energy is 3.90 eV (3.6 across c and 4.5 along c). The plasmon is given for light polarised along c, where the crystal conducts best. That polarisation's ε₁ first rises through zero at 0.79 eV, but with an ε₂ of 24 that is too damped to count as a plasmon. The lowest zero that is sharp, or has little loss, is the plasmon at 14.42 eV.", "Up to 8 eV, the mean ε₂ of the transitions between bands has local peaks of 39 at 1.4 eV and 11 at 5.6 eV. For light polarised along c, the ε₂ of the transitions between bands is already over 1 at 0.3 eV, the lowest energy that is looked at, so no onset is given. A clear window, in which it stays under 1 just above the plasmon, is looked for only where the plasmon lies under 5 eV.", "At 633 nm, depending on the polarisation, it reflects 59% across c and 51% along c, a contrast of 8 points.", "The absorption of a small sphere of it in water has no strong, clear peak between 0.5 and 5 eV, but rises to 53 μm² per μm³ by 5 eV. The sphere's plasmon needs ε₁ near −3.5 and a small ε₂.", "From 2.87 eV to 3.85 eV, ε₁ is negative for one polarisation and positive for another, and that is the widest of several such stretches. But to count as hyperbolic it has to be larger in size than ε₂ in both, and no such range is 0.05 eV wide. Within that stretch it comes nearest at 3.01 eV, where ε is 2.2 + 18i across c and −2.7 + 23i along c."]}, "run_times": {"this_property": ["r²SCAN single point with independent-particle optics (9 atoms, 576 k-points, 69 empty bands): 33 min on 4 vCPUs (Intel Xeon)."]}}